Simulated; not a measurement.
{"formula": "Ti2GaN", "space_group": "P6_3/mmc", "property": "surface energy and work function", "of": {"face": "(1 0 -1 0)", "terminations": ["Ti2Ga, with Ti2Ga at 0.87 Å beneath it as cut", "2 N, with Ti2Ga at 0.86 Å beneath it as cut"]}, "method": {"name": "r²SCAN on a slab", "program": "dft", "known_error": "In our r²SCAN tests, work functions were 0.2 eV too low on average and up to 0.7 (37 faces of 16 crystals), and five elements' mean surface energies within 21% of measurement; compounds' are untested."}, "notes": ["The surface stress is rough: in our test on one face of a metal, it went from 0.8 to 1.9 N/m with the mesh and the thickness.", "The cut breaks 25.2 Ti–Ti (2.88 to 3.00 Å), 15.1 Ti–N (2.08 Å), 10.1 Ga–Ga (3.00 Å) and 10.1 Ti–Ga (2.77 Å) bonds per nm², for the two new faces together.", "The slab's two sides differ, so its energy and stress are their means, and any pair of numbers is in the order of the terminations.", "The slab is bare and stoichiometric. A learned potential (PET-OMat) chose its cut and starting positions, from which r²SCAN relaxed it, with its middle held. A reconstruction may have been missed, and no other thickness was tried."], "values": {"mean_surface_energy_J_per_m2": 2.37, "work_function_eV": [3.91, 4.76], "mean_tensile_surface_stress_averaged_over_directions_N_per_m": 0.3, "outer_atoms_move_out_from_slab_middle_A": [{"Ti": -0.07, "Ga": -0.19}, {"N": -0.18}]}, "structure": {"cell": {"a": 2.997, "c": 13.263}, "sites": [["Ti", "4f", "1/3", "2/3", 0.5869], ["Ga", "2c", "1/3", "2/3", 0.25], ["N", "2a", 0, 0, 0]], "relaxed_in": "r²SCAN", "starting_structure": "a calculated one from the Materials Project", "slab": {"atoms": 32, "thickness_A": 10.4, "surface_cell": {"a": 3.0, "b": 13.26, "gamma": 90.0}}}, "ground_state": {"method": "r²SCAN", "program": "dft", "energy_above_hull_meV_per_atom": 0, "magnetic_order": "none"}, "notes_on_the_results": {"notes": ["Another cut of this face gives 2.27 J/m²."]}, "run_times": {"this_property": ["The learned potential PET-OMat, first guess at the structure, which DFT may not use (8 atoms): 14 s on 4 vCPUs (Intel Xeon).", "The learned potential PET-OMat, screening and relaxations of candidate slabs, 3 runs (at most 112 atoms): from 30 s (1 face) to 4.3 min (13 faces) on 16 vCPUs (AMD EPYC), summing to 5.5 min.", "r²SCAN relaxation in a fixed cell, 4 runs (cell with vacuum): from 3.8 min (32 atoms, 39 k-points, 5 steps) to 27 min (80 atoms, 21 k-points, 7 steps) on 16 vCPUs, summing to 48 min.", "r²SCAN relaxation in a fixed cell (8 atoms, 169 k-points, cell with vacuum, 4 steps): 32 s on 4 vCPUs (AMD EPYC).", "r²SCAN single point, 6 runs: from 69 s (16 atoms, 1,250 k-points) to 6.6 min (80 atoms, 40 k-points, cell with vacuum) on 16 vCPUs, summing to 17 min.", "r²SCAN single point, 4 runs (8 atoms): from 12 s (1,805 k-points) to 3.4 min (1,976 k-points) on 4 vCPUs, summing to 4.9 min.", "Together these used 19 vCPU-hours.", "These runs were for 5 cuts of its faces together."]}}